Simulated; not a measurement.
{"formula": "NaGa2Br3", "space_group": "I4/mmm", "property": "relaxed structure and formation energy", "method": {"name": "r²SCAN+rVV10", "program": "dft"}, "notes": ["A learned potential took the relaxation's first steps, and DFT finished it. No distortion of lower symmetry was looked for, except any that an order of spins or orbitals brings, so the crystal may be unstable against one.", "The hull is built from a list of measured and predicted phases of these elements, in the same method. Most of those were relaxed by a learned potential and then loosely by DFT, which in a few left the potential's cell as it was.", "A label such as Br1 counts that element's sites, in the structure's order.", "The formation energy is relative to bcc Na, α-Ga and solid Br₂.", "Our list of phases has no other structure of this formula, so none was compared.", "The gap of a halide in r²SCAN+rVV10 is typically 25 to 35% too narrow, by our tests."], "values": {"formation_energy_eV_per_atom": -0.903, "energy_above_hull_meV_per_atom": 147, "cohesive_energy_eV_per_atom": 2.84, "band_gap_eV": 1.97, "gap_is_direct": true, "least_direct_gap_eV": 1.97, "density_g_per_cm3": 3.89, "volume_Å3_per_atom": 28.64, "magnetic_order": "none", "dimensions_of_bonding": 3, "is_polar": false, "nearest_neighbours_Å": {"Na–Br": 2.87, "Ga–Br": 3.02}, "neighbours": {"Na": "6 Br (2 at 2.87 and 4 at 3.05 Å) [NaBr₆ octahedron]", "Ga": "6 Br (1 at 3.02, 4 at 3.06 and 1 at 3.32 Å) [GaBr₆ octahedron]", "Br1": "2 Ga at 3.02 Å and 4 Na at 3.05 Å", "Br2": "1 Na at 2.87 Å and 5 Ga (4 at 3.06 and 1 at 3.32 Å)"}, "lowest_mixture_of_other_formulas": [{"formula": "NaGaBr3", "space_group": "P2_1/m", "share_of_atoms": 0.833, "formation_energy_eV_per_atom": -1.26, "structure_is_by_analogy": true}, {"formula": "Ga", "share_of_atoms": 0.167}], "energy_above_that_mixture_meV_per_atom": 147}, "structure": {"cell": {"a": 4.32, "c": 18.42}, "sites": [["Na", "2a", 0, 0, 0], ["Ga", "4e", 0, 0, 0.3361], ["Br", "2b", 0, 0, 0.5], ["Br", "4e", 0, 0, 0.1559]], "relaxed_in": "r²SCAN+rVV10", "before_relaxation": {"source": "a calculated one from the Alexandria database", "space_group": "I4/mmm", "cell": {"a": 4.504, "c": 18.291}, "sites": [["Na", "2a", 0, 0, 0], ["Ga", "4e", 0, 0, 0.336], ["Br", "2b", 0, 0, 0.5], ["Br", "4e", 0, 0, 0.159]]}}, "notes_on_the_results": {"notes": ["Through its 6 Br, Na shares edges with 4 Na and 8 Ga, and corners with 4 Na (Na–Br–Na 180°) and 2 Ga. Through its 6 Br, Ga shares edges with 4 Na and 8 Ga, and corners with 1 Na and 5 Ga (Ga–Br–Ga 175 to 180°).", "No moments survive from a start with parallel spins.", "The band gap is direct, at the zone-boundary point k = (0.5, 0, 0.5). Here k is in the reciprocal axes of the conventional cell."], "on_the_method": {"known_error": "On compounds with a large volume per atom in our tests, it missed measured formation enthalpies by 0.06 eV per atom and volumes by 1.7% on average. Its competing phases and elements may have used any of our builds. Put on one zero, their energies agreed within 0.13 meV per atom in nine of ten, but about one magnetic run in fifty ended in another state."}}, "run_times": {"relaxation_and_ground_state": ["The learned potential PET-MAD, first guess at the structure, which DFT may not use (6 atoms): 13 s on 4 vCPUs (Intel Xeon).", "r²SCAN+rVV10 single point (6 atoms, 64 k-points, spin-polarised): 6 s on 4 vCPUs (Intel Xeon).", "r²SCAN+rVV10 relaxation, 2 runs (6 atoms): 10 s (64 k-points, 7 steps) and 10 s (243 k-points, 5 steps) on 4 vCPUs (Intel Xeon).", "r²SCAN+rVV10 single point with band energies, 2 runs (6 atoms, 64 k-points): 5 s (bands at 18 k-points) and 6 s (bands at 55 k-points) on 4 vCPUs (Intel Xeon).", "Together these used 3.3 vCPU-minutes."]}}